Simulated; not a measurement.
{"material": "PdZn on diamond(001)", "family": "contacts to diamond", "design": {"semiconductor": "diamond", "face": "(001)", "contact": "PdZn", "termination": null}, "name": "PdZn on diamond(001)", "semiconductor": "diamond", "semiconductor_face": "(001)", "contact": "PdZn", "contact_structure": "relaxed from COD 1538775", "contact_space_group": "P4/mmm", "spin": "none, so any magnetic order is left out", "terminating_element": null, "segregated_element": null, "method": "Periodic cells of alternating semiconductor and contact, each with two interfaces and its own orientation of the contact, which takes the strain. The learned potential PET-MAD chose each cell's endings and arrangement. Our DFT code then relaxed all but the semiconductor's middle in r²SCAN (PAW, 480 eV). A barrier joins r²SCAN's Fermi level to the bulk's HSE06 band edges through the electrostatic potential in that middle, with spin–orbit coupling in the valence edge. It and the interface energy are means of the cell's two interfaces. The interface energy is against the bulk semiconductor and the strained contact, whose strain energy is the learned potential's, at the chemical potentials given, which are in the middle of any range that is left free, and against the pure element for any added atoms. That with no reservoir has each cell at the potentials that favour it least, of those that the two crystals allow. A relaxation has settled once its forces are under 0.12 eV/Å and the next step promises under 0.03 eV, or once they are under 0.35 eV/Å and two steps have gained under 0.03 eV.", "check_against_measurements": {"summary": "This method failed its comparison with measurements on such contacts. Against published hole barriers of 38 contacts on bare or terminated diamond, it was 0.62 eV off (root mean square), and 0.31 eV too high on average. The difference between two contacts or terminations was 0.66 eV off, which ties with the 0.67 eV of predicting none. Compounds and interface energies are unchecked. That comparison came before terminated faces were made to keep their order, and a rerun of most of those cases was no better. The calculated gap is 5.30 eV, against a measured 5.47 (as quoted by Baumann and Nemanich, Journal of Applied Physics 83, 2072, 1998). So these values are this method's, and aren't known to be a real contact's.", "properties": {}}, "notes": ["every interface is clean and at 0 K; the search lets the outer 3 to 4 Å of each crystal mix, which for a reactive metal can take up most or all of the contact, as that may be only 11 Å thick", "the search is short and can miss the lowest arrangement, and the barriers have no image lowering or band bending", "the k-mesh is shifted to leave out the zone's centre, so states at a band's very edge aren't sampled; a negative barrier means that the Fermi level lies in the band, and its size is rough", "VASP supplied the band edges' small steps from the k-mesh to the true extrema, and the spin–orbit shift"], "electron_barrier_eV": 4.51, "hole_barrier_eV": 0.79, "hse06_band_gap_eV": 5.3, "interface_energy_J_per_m2": 4.38, "interface_energy_with_no_reservoir_J_per_m2": 4.38, "values_are": "means over the cells", "cells_without_a_result": 0, "barrier_standard_error_eV": 0.1, "barrier_standard_error_is": "from the 0.14 eV by which such a contact's cells usually scatter", "chemical_potentials_against_the_elements_eV": {"C": 0.0, "Pd": -0.6, "Zn": -0.6}, "cells": [{"contact_face": "(101)", "contact_strains_percent": [5.6, -5.8], "area_angstrom2": 38.0, "formula": "C132Pd21Zn21", "electron_barrier_eV": 4.44, "hole_barrier_eV": 0.86, "interface_energy_J_per_m2": 4.32, "k_mesh": [6, 4, 1], "largest_force_eV_per_angstrom": 0.332, "relaxation_settled": true, "thickest_mixed_layer_angstrom": 0.0, "contact_atoms": 42, "contact_atoms_over_3.6_angstrom_from_the_semiconductors": 30, "structure_from_the_learned_potential": {"lattice_angstrom": [[5.035, 0.0, 0.0], [0.0, 7.553, 0.0], [0.873, -3.755, 35.476]], "species": ["Zn", "Zn", "Zn", "Pd", "Pd", "Pd", "Pd", "Pd", "Zn", "Pd", "Zn", "Zn", "C", "C", "C", "C", "C", "C", "C", "C", "C", "C", "C", "C", "C", "C", "C", "C", "C", "C", "C", "C", "C", "C", "C", "C", "C", "C", "C", "C", "C", "C", "C", "C", "C", "C", "C", "C", "C", "C", "C", "C", "C", "C", "C", "C", "C", "C", "C", "C", "C", "C", "C", "C", "C", "C", "C", "C", "C", "C", "C", "C", "C", "C", "C", "C", "C", "C", "C", "C", "C", "C", "C", "C", "C", "C", "C", "C", "C", "C", "C", "C", "C", "C", "C", "C", "C", "C", "C", "C", "C", "C", "C", "C", "C", "C", "C", "C", "C", "C", "C", "C", "C", "C", "C", "C", "C", "C", "C", "C", "C", "C", "C", "C", "C", "C", "C", "C", "C", "C", "C", "C", "C", "C", "C", "C", "C", "C", "C", "C", "C", "C", "C", "C", "Zn", "Zn", "Zn", "Pd", "Pd", "Pd", "Pd", "Pd", "Pd", "Zn", "Zn", "Zn", "Zn", "Zn", "Zn", "Pd", "Pd", "Pd", "Zn", "Zn", "Zn", "Pd", "Pd", "Pd", "Zn", "Zn", "Zn", "Pd", "Pd", "Pd"], "cartesian_positions_angstrom": [[4.248, 2.498, -13.006], [0.86, 7.548, -13.0], [2.55, 5.034, -12.942], [0.035, 5.021, -13.01], [3.381, 7.557, -12.958], [1.728, 2.497, -12.955], [3.464, 3.687, -10.854], [0.052, 1.259, -10.852], [4.132, 6.234, -10.838], [1.638, 6.382, -10.829], [0.976, 3.825, -10.824], [2.571, 1.253, -10.637], [4.229, 3.779, -8.819], [0.804, 6.296, -8.819], [4.257, 6.289, -8.804], [4.26, 1.255, -8.794], [0.774, 3.78, -8.802], [0.766, 1.257, -8.791], [3.867, 5.037, -8.029], [1.161, 2.525, -8.037], [3.873, 7.54, -8.032], [3.862, 2.523, -8.031], [1.176, 7.55, -8.027], [1.161, 5.035, -8.03], [2.525, 0.002, -7.218], [2.513, 5.024, -7.224], [2.51, 2.52, -7.226], [5.031, 2.518, -7.017], [5.033, 5.034, -7.013], [5.042, 0.002, -7.013], [2.519, 6.287, -6.3], [2.518, 3.772, -6.289], [2.52, 1.263, -6.292], [5.031, 1.261, -6.172], [5.035, 3.774, -6.174], [-0.005, 6.294, -6.174], [1.273, 1.258, -5.344], [3.756, 6.288, -5.344], [3.761, 3.775, -5.341], [1.273, 3.775, -5.341], [1.275, 6.295, -5.348], [3.76, 1.252, -5.337], [1.274, 2.515, -4.45], [1.275, 5.037, -4.452], [3.761, 7.544, -4.449], [1.273, -0.002, -4.452], [3.762, 2.515, -4.451], [3.762, 5.033, -4.448], [2.518, 0.0, -3.561], [2.518, 2.518, -3.561], [2.518, 5.036, -3.561], [0.0, 0.0, -3.561], [0.0, 2.518, -3.561], [0.0, 5.036, -3.561], [2.518, 1.259, -2.67], [2.518, 3.777, -2.67], [2.518, 6.294, -2.67], [0.0, 1.259, -2.67], [0.0, 3.777, -2.67], [5.036, 6.294, -2.67], [3.777, 6.294, -1.78], [3.777, 1.259, -1.78], [3.777, 3.777, -1.78], [1.259, 6.294, -1.78], [1.259, 1.259, -1.78], [1.259, 3.777, -1.78], [3.777, 7.553, -0.89], [3.777, 2.518, -0.89], [3.777, 5.036, -0.89], [1.259, 7.553, -0.89], [1.259, 2.518, -0.89], [1.259, 5.036, -0.89], [0.0, 5.036, 0.0], [0.0, 0.0, 0.0], [0.0, 2.518, 0.0], [2.518, 5.036, 0.0], [2.518, 0.0, 0.0], [2.518, 2.518, 0.0], [0.0, 6.294, 0.89], [0.0, 1.259, 0.89], [0.0, 3.777, 0.89], [2.518, 6.294, 0.89], [2.518, 1.259, 0.89], [2.518, 3.777, 0.89], [1.259, 3.777, 1.78], [1.259, 6.294, 1.78], [1.259, 1.259, 1.78], [3.777, 3.777, 1.78], [3.777, 6.294, 1.78], [3.777, 1.259, 1.78], [1.259, 5.036, 2.67], [1.259, 7.553, 2.67], [1.259, 2.518, 2.67], [3.777, 5.036, 2.67], [3.777, 7.553, 2.67], [3.777, 2.518, 2.67], [2.518, 2.518, 3.561], [2.518, 5.036, 3.561], [2.518, 0.0, 3.561], [5.036, 2.518, 3.561], [5.036, 5.036, 3.561], [5.036, 0.0, 3.561], [0.002, 1.258, 4.443], [5.036, 3.774, 4.44], [-0.001, 6.296, 4.441], [2.523, 3.779, 4.45], [2.514, 6.293, 4.452], [2.518, 1.258, 4.455], [1.247, 3.778, 5.33], [3.791, 6.296, 5.336], [3.795, 1.258, 5.336], [3.795, 3.776, 5.337], [1.24, 6.294, 5.335], [1.241, 1.259, 5.336], [1.242, 2.52, 6.224], [3.791, 0.001, 6.233], [3.796, 2.519, 6.229], [3.793, 5.036, 6.226], [1.246, 5.034, 6.225], [1.238, -0.001, 6.228], [2.518, 2.523, 7.055], [2.514, 7.553, 7.067], [2.521, 5.036, 7.054], [5.033, 7.558, 7.18], [0.002, 2.526, 7.176], [5.037, 5.044, 7.174], [2.515, 1.261, 7.905], [2.519, 3.784, 7.896], [2.517, 6.289, 7.904], [5.03, 3.787, 8.1], [-0.0, 1.268, 8.104], [-0.001, 6.303, 8.107], [3.685, 1.253, 8.921], [1.346, 1.249, 8.928], [3.684, 6.295, 8.91], [1.349, 6.294, 8.912], [3.688, 3.785, 8.916], [1.342, 3.783, 8.906], [3.279, 2.52, 9.674], [1.742, 2.519, 9.678], [1.74, -0.008, 9.684], [3.304, 5.042, 9.684], [1.724, 5.036, 9.695], [3.318, -0.007, 9.703], [5.072, 2.512, 11.545], [1.607, 7.492, 11.717], [3.486, 5.081, 11.711], [0.941, 4.944, 11.73], [4.148, 0.086, 11.716], [2.555, 2.515, 11.736], [4.247, 3.766, 13.842], [0.866, 1.266, 13.843], [2.554, 6.291, 13.893], [5.07, 6.296, 13.824], [1.733, 3.766, 13.889], [3.381, 1.263, 13.884], [3.4, 5.026, 16.016], [5.08, 2.517, 16.023], [1.719, 0.009, 16.018], [0.875, 5.039, 16.018], [2.562, 2.514, 16.039], [4.244, -0.003, 16.02], [1.73, 3.78, 18.177], [3.413, 1.258, 18.184], [0.047, 6.303, 18.178], [4.248, 3.78, 18.181], [0.894, 1.263, 18.19], [2.566, 6.297, 18.173], [0.059, 2.534, 20.347], [1.741, -0.005, 20.345], [3.415, 5.046, 20.339], [2.584, 2.523, 20.338], [4.252, 0.011, 20.343], [0.898, 5.041, 20.319]]}, "structure_relaxed_in_r2scan": {"lattice_angstrom": [[5.035, 0.0, 0.0], [0.0, 7.553, 0.0], [0.856, -3.76, 35.466]], "species": ["Zn", "Zn", "Zn", "Pd", "Pd", "Pd", "Pd", "Pd", "Zn", "Pd", "Zn", "Zn", "C", "C", "C", "C", "C", "C", "C", "C", "C", "C", "C", "C", "C", "C", "C", "C", "C", "C", "C", "C", "C", "C", "C", "C", "C", "C", "C", "C", "C", "C", "C", "C", "C", "C", "C", "C", "C", "C", "C", "C", "C", "C", "C", "C", "C", "C", "C", "C", "C", "C", "C", "C", "C", "C", "C", "C", "C", "C", "C", "C", "C", "C", "C", "C", "C", "C", "C", "C", "C", "C", "C", "C", "C", "C", "C", "C", "C", "C", "C", "C", "C", "C", "C", "C", "C", "C", "C", "C", "C", "C", "C", "C", "C", "C", "C", "C", "C", "C", "C", "C", "C", "C", "C", "C", "C", "C", "C", "C", "C", "C", "C", "C", "C", "C", "C", "C", "C", "C", "C", "C", "C", "C", "C", "C", "C", "C", "C", "C", "C", "C", "C", "C", "Zn", "Zn", "Zn", "Pd", "Pd", "Pd", "Pd", "Pd", "Pd", "Zn", "Zn", "Zn", "Zn", "Zn", "Zn", "Pd", "Pd", "Pd", "Zn", "Zn", "Zn", "Pd", "Pd", "Pd", "Zn", "Zn", "Zn", "Pd", "Pd", "Pd"], "cartesian_positions_angstrom": [[4.275, 2.506, -12.996], [0.865, 7.538, -12.983], [2.565, 5.034, -12.931], [0.05, 5.022, -12.987], [3.384, 7.552, -12.972], [1.756, 2.503, -12.965], [3.456, 3.679, -10.837], [0.056, 1.249, -10.861], [4.182, 6.233, -10.839], [1.697, 6.391, -10.804], [0.973, 3.825, -10.823], [2.576, 1.259, -10.682], [4.247, 3.78, -8.827], [0.794, 6.292, -8.832], [4.235, 6.286, -8.812], [4.27, 1.255, -8.791], [0.796, 3.784, -8.81], [0.75, 1.266, -8.788], [3.863, 5.033, -8.037], [1.168, 2.53, -8.04], [3.859, 7.537, -8.043], [3.862, 2.526, -8.042], [1.166, 7.549, -8.045], [1.174, 5.038, -8.04], [2.512, -0.001, -7.23], [2.517, 5.034, -7.228], [2.516, 2.516, -7.228], [5.032, 2.517, -7.02], [5.039, 5.034, -7.028], [5.032, -0.006, -7.024], [2.516, 6.292, -6.299], [2.52, 3.776, -6.297], [2.51, 1.256, -6.296], [5.031, 1.255, -6.174], [5.031, 3.776, -6.177], [-0.004, 6.292, -6.177], [1.27, 1.26, -5.34], [3.757, 6.298, -5.344], [3.758, 3.78, -5.339], [1.274, 3.776, -5.348], [1.274, 6.288, -5.346], [3.754, 1.256, -5.344], [1.273, 2.522, -4.452], [1.275, 5.031, -4.452], [3.762, 7.553, -4.451], [1.272, -0.005, -4.456], [3.761, 2.517, -4.454], [3.76, 5.041, -4.452], [2.518, 0.0, -3.561], [2.518, 2.518, -3.561], [2.518, 5.036, -3.561], [0.0, 0.0, -3.561], [0.0, 2.518, -3.561], [0.0, 5.036, -3.561], [2.518, 1.259, -2.67], [2.518, 3.777, -2.67], [2.518, 6.294, -2.67], [0.0, 1.259, -2.67], [0.0, 3.777, -2.67], [5.036, 6.294, -2.67], [3.777, 6.294, -1.78], [3.777, 1.259, -1.78], [3.777, 3.777, -1.78], [1.259, 6.294, -1.78], [1.259, 1.259, -1.78], [1.259, 3.777, -1.78], [3.777, 7.553, -0.89], [3.777, 2.518, -0.89], [3.777, 5.036, -0.89], [1.259, 7.553, -0.89], [1.259, 2.518, -0.89], [1.259, 5.036, -0.89], [0.0, 5.036, 0.0], [0.0, 0.0, 0.0], [0.0, 2.518, 0.0], [2.518, 5.036, 0.0], [2.518, 0.0, 0.0], [2.518, 2.518, 0.0], [0.0, 6.294, 0.89], [0.0, 1.259, 0.89], [0.0, 3.777, 0.89], [2.518, 6.294, 0.89], [2.518, 1.259, 0.89], [2.518, 3.777, 0.89], [1.259, 3.777, 1.78], [1.259, 6.294, 1.78], [1.259, 1.259, 1.78], [3.777, 3.777, 1.78], [3.777, 6.294, 1.78], [3.777, 1.259, 1.78], [1.259, 5.036, 2.67], [1.259, 7.553, 2.67], [1.259, 2.518, 2.67], [3.777, 5.036, 2.67], [3.777, 7.553, 2.67], [3.777, 2.518, 2.67], [2.518, 2.518, 3.561], [2.518, 5.036, 3.561], [2.518, 0.0, 3.561], [5.036, 2.518, 3.561], [5.036, 5.036, 3.561], [5.036, 0.0, 3.561], [0.0, 1.258, 4.447], [5.039, 3.777, 4.446], [-0.0, 6.295, 4.445], [2.52, 3.776, 4.456], [2.512, 6.295, 4.458], [2.511, 1.259, 4.458], [1.246, 3.78, 5.342], [3.79, 6.294, 5.338], [3.789, 1.26, 5.337], [3.795, 3.781, 5.34], [1.238, 6.295, 5.346], [1.24, 1.267, 5.347], [1.242, 2.525, 6.239], [3.79, 0.001, 6.228], [3.792, 2.52, 6.228], [3.797, 5.038, 6.232], [1.243, 5.037, 6.237], [1.239, 0.004, 6.233], [2.52, 2.518, 7.069], [2.516, 7.551, 7.068], [2.521, 5.036, 7.064], [5.03, 7.55, 7.187], [-0.005, 2.512, 7.189], [5.036, 5.036, 7.188], [2.521, 1.256, 7.908], [2.518, 3.782, 7.911], [2.517, 6.291, 7.915], [5.036, 3.775, 8.116], [0.007, 1.254, 8.125], [-0.0, 6.293, 8.121], [3.688, 1.25, 8.926], [1.357, 1.235, 8.931], [3.689, 6.28, 8.928], [1.347, 6.292, 8.93], [3.692, 3.782, 8.928], [1.346, 3.776, 8.93], [3.28, 2.516, 9.679], [1.765, 2.507, 9.677], [1.728, -0.012, 9.706], [3.308, 5.029, 9.702], [1.723, 5.033, 9.715], [3.322, -0.01, 9.713], [5.076, 2.509, 11.572], [1.647, 7.488, 11.726], [3.468, 5.082, 11.716], [0.914, 4.931, 11.72], [4.196, 0.091, 11.699], [2.558, 2.507, 11.75], [4.26, 3.762, 13.857], [0.854, 1.258, 13.86], [2.558, 6.284, 13.878], [5.073, 6.291, 13.82], [1.745, 3.768, 13.884], [3.372, 1.245, 13.875], [3.399, 5.025, 16.01], [5.083, 2.511, 16.02], [1.718, -0.003, 16.006], [0.874, 5.025, 16.024], [2.566, 2.506, 16.046], [4.242, 0.002, 16.027], [1.73, 3.774, 18.175], [3.414, 1.253, 18.191], [0.045, 6.296, 18.169], [4.247, 3.774, 18.179], [0.896, 1.254, 18.19], [2.563, 6.294, 18.168], [0.06, 2.522, 20.347], [1.742, -0.003, 20.352], [3.414, 5.042, 20.338], [2.583, 2.528, 20.333], [4.253, -0.004, 20.331], [0.898, 5.037, 20.309]]}}, {"contact_face": "(101)", "contact_strains_percent": [6.7, -6.8], "area_angstrom2": 25.4, "formula": "C88Pd14Zn14", "electron_barrier_eV": 4.58, "hole_barrier_eV": 0.72, "interface_energy_J_per_m2": 4.45, "k_mesh": [6, 6, 1], "largest_force_eV_per_angstrom": 0.177, "relaxation_settled": true, "thickest_mixed_layer_angstrom": 0.0, "contact_atoms": 28, "contact_atoms_over_3.6_angstrom_from_the_semiconductors": 20, "structure_from_the_learned_potential": {"lattice_angstrom": [[-5.035, 0.0, 0.0], [-2.518, -5.035, 0.0], [-0.648, -0.86, 35.72]], "species": ["Zn", "Zn", "Pd", "Pd", "Pd", "Pd", "Zn", "Zn", "C", "C", "C", "C", "C", "C", "C", "C", "C", "C", "C", "C", "C", "C", "C", "C", "C", "C", "C", "C", "C", "C", "C", "C", "C", "C", "C", "C", "C", "C", "C", "C", "C", "C", "C", "C", "C", "C", "C", "C", "C", "C", "C", "C", "C", "C", "C", "C", "C", "C", "C", "C", "C", "C", "C", "C", "C", "C", "C", "C", "C", "C", "C", "C", "C", "C", "C", "C", "C", "C", "C", "C", "C", "C", "C", "C", "C", "C", "C", "C", "C", "C", "C", "C", "C", "C", "C", "C", "Zn", "Zn", "Pd", "Pd", "Pd", "Pd", "Zn", "Zn", "Zn", "Zn", "Pd", "Pd", "Zn", "Zn", "Pd", "Pd", "Zn", "Zn", "Pd", "Pd"], "cartesian_positions_angstrom": [[-2.22, -2.431, -13.946], [-6.093, -4.923, -13.924], [-3.588, -4.973, -13.904], [-4.74, -2.407, -13.9], [-2.975, -1.283, -11.776], [-2.155, -3.839, -11.743], [-4.648, -3.901, -11.638], [-5.505, -1.201, -11.639], [-2.524, -1.734, -9.703], [-2.502, -3.296, -9.699], [-5.039, -1.72, -9.698], [-5.025, -3.296, -9.694], [-1.262, -1.345, -8.921], [-3.778, -1.343, -8.919], [-6.284, -3.674, -8.917], [-3.767, -3.685, -8.916], [-1.267, -0.002, -8.11], [-6.299, -5.024, -8.111], [-3.772, -2.512, -7.906], [-1.261, -2.509, -7.904], [-2.522, -5.032, -7.181], [-5.042, -5.031, -7.176], [-5.036, -2.512, -7.06], [-2.517, -2.515, -7.062], [-5.036, -1.236, -6.229], [-2.519, -3.79, -6.228], [-5.034, -3.789, -6.227], [-2.517, -1.24, -6.229], [-3.776, -3.791, -5.34], [-3.777, -1.237, -5.335], [-1.26, -1.241, -5.338], [-6.293, -3.789, -5.341], [-3.774, -2.519, -4.456], [-1.26, -2.515, -4.455], [-6.295, -5.027, -4.441], [-3.776, -5.031, -4.445], [-2.518, -5.036, -3.561], [-5.036, -5.036, -3.561], [-5.036, -2.518, -3.561], [-2.518, -2.518, -3.561], [-2.518, -3.777, -2.67], [-5.036, -3.777, -2.67], [-5.036, -1.259, -2.67], [-2.518, -1.259, -2.67], [-3.777, -1.259, -1.78], [-1.259, -1.259, -1.78], [-3.777, -3.777, -1.78], [-6.294, -3.777, -1.78], [-6.294, -5.036, -0.89], [-3.777, -5.036, -0.89], [-3.777, -2.518, -0.89], [-1.259, -2.518, -0.89], [-2.518, -2.518, 0.0], [-5.036, -2.518, 0.0], [-2.518, -5.036, 0.0], [-2.518, 0.0, 0.0], [-2.518, -1.259, 0.89], [-5.036, -1.259, 0.89], [-2.518, -3.777, 0.89], [-5.036, -3.777, 0.89], [-6.294, -3.777, 1.78], [-3.777, -3.777, 1.78], [-3.777, -1.259, 1.78], [-1.259, -1.259, 1.78], [-1.259, -2.518, 2.67], [-3.777, -2.518, 2.67], [-3.777, 0.0, 2.67], [-1.259, 0.0, 2.67], [-5.036, -5.036, 3.561], [-2.518, -5.036, 3.561], [-2.518, -2.518, 3.561], [-5.036, -2.518, 3.561], [-2.515, -1.245, 4.448], [-5.03, -1.242, 4.453], [-5.031, -3.793, 4.449], [-2.519, -3.791, 4.452], [-3.77, -1.241, 5.343], [-6.292, -3.789, 5.337], [-1.255, -1.239, 5.337], [-3.778, -3.787, 5.343], [-3.772, -2.514, 6.174], [-6.295, -2.515, 6.167], [-3.773, 0.006, 6.292], [-1.254, 0.002, 6.29], [-5.041, -2.506, 7.015], [-2.513, -2.51, 7.015], [-5.028, -5.029, 7.218], [-2.511, -5.029, 7.219], [-5.043, -1.342, 8.03], [-2.526, -1.348, 8.027], [-5.028, -3.673, 8.026], [-2.513, -3.676, 8.024], [-3.784, -1.722, 8.804], [-3.766, -3.296, 8.803], [-6.282, -3.294, 8.81], [-1.274, -1.734, 8.807], [-4.166, -1.129, 10.742], [-3.299, -3.841, 10.737], [-5.83, -3.748, 10.884], [-1.625, -1.2, 10.861], [-4.016, -2.609, 12.993], [-7.711, -5.089, 13.001], [-5.206, -5.133, 13.039], [-6.537, -2.596, 13.071], [-4.994, -1.508, 15.197], [-3.723, -4.026, 15.197], [-2.48, -1.523, 15.241], [-6.242, -4.044, 15.245], [-3.445, -0.43, 17.423], [-2.201, -2.944, 17.42], [-0.926, -0.419, 17.406], [-4.719, -2.946, 17.411], [-4.428, -4.379, 19.621], [-5.726, -1.855, 19.616], [-6.941, -4.371, 19.596], [-3.211, -1.867, 19.6]]}, "structure_relaxed_in_r2scan": {"lattice_angstrom": [[-5.035, 0.0, 0.0], [-2.518, -5.035, 0.0], [-0.626, -0.749, 35.679]], "species": ["Zn", "Zn", "Pd", "Pd", "Pd", "Pd", "Zn", "Zn", "C", "C", "C", "C", "C", "C", "C", "C", "C", "C", "C", "C", "C", "C", "C", "C", "C", "C", "C", "C", "C", "C", "C", "C", "C", "C", "C", "C", "C", "C", "C", "C", "C", "C", "C", "C", "C", "C", "C", "C", "C", "C", "C", "C", "C", "C", "C", "C", "C", "C", "C", "C", "C", "C", "C", "C", "C", "C", "C", "C", "C", "C", "C", "C", "C", "C", "C", "C", "C", "C", "C", "C", "C", "C", "C", "C", "C", "C", "C", "C", "C", "C", "C", "C", "C", "C", "C", "C", "Zn", "Zn", "Pd", "Pd", "Pd", "Pd", "Zn", "Zn", "Zn", "Zn", "Pd", "Pd", "Zn", "Zn", "Pd", "Pd", "Zn", "Zn", "Pd", "Pd"], "cartesian_positions_angstrom": [[-2.26, -2.48, -13.928], [-6.093, -4.985, -13.898], [-3.585, -5.012, -13.878], [-4.78, -2.471, -13.865], [-3.012, -1.35, -11.744], [-2.088, -3.851, -11.706], [-4.587, -3.95, -11.63], [-5.538, -1.212, -11.644], [-2.522, -1.753, -9.684], [-2.509, -3.284, -9.678], [-5.038, -1.717, -9.718], [-5.035, -3.32, -9.724], [-1.256, -1.347, -8.924], [-3.781, -1.348, -8.921], [-6.286, -3.688, -8.918], [-3.779, -3.69, -8.924], [-1.254, -0.001, -8.118], [-6.296, -5.036, -8.115], [-3.778, -2.517, -7.911], [-1.258, -2.519, -7.909], [-2.516, -5.04, -7.181], [-5.033, -5.033, -7.188], [-5.036, -2.519, -7.063], [-2.518, -2.515, -7.064], [-5.038, -1.245, -6.228], [-2.515, -3.792, -6.232], [-5.033, -3.795, -6.228], [-2.52, -1.239, -6.231], [-3.773, -3.794, -5.339], [-3.78, -1.243, -5.342], [-1.261, -1.243, -5.342], [-6.293, -3.794, -5.339], [-3.775, -2.517, -4.457], [-1.26, -2.517, -4.457], [-6.294, -5.038, -4.444], [-3.777, -5.037, -4.444], [-2.518, -5.036, -3.561], [-5.036, -5.036, -3.561], [-5.036, -2.518, -3.561], [-2.518, -2.518, -3.561], [-2.518, -3.777, -2.67], [-5.036, -3.777, -2.67], [-5.036, -1.259, -2.67], [-2.518, -1.259, -2.67], [-3.777, -1.259, -1.78], [-1.259, -1.259, -1.78], [-3.777, -3.777, -1.78], [-6.294, -3.777, -1.78], [-6.294, -5.036, -0.89], [-3.777, -5.036, -0.89], [-3.777, -2.518, -0.89], [-1.259, -2.518, -0.89], [-2.518, -2.518, 0.0], [-5.036, -2.518, 0.0], [-2.518, -5.036, 0.0], [-2.518, 0.0, 0.0], [-2.518, -1.259, 0.89], [-5.036, -1.259, 0.89], [-2.518, -3.777, 0.89], [-5.036, -3.777, 0.89], [-6.294, -3.777, 1.78], [-3.777, -3.777, 1.78], [-3.777, -1.259, 1.78], [-1.259, -1.259, 1.78], [-1.259, -2.518, 2.67], [-3.777, -2.518, 2.67], [-3.777, 0.0, 2.67], [-1.259, 0.0, 2.67], [-5.036, -5.036, 3.561], [-2.518, -5.036, 3.561], [-2.518, -2.518, 3.561], [-5.036, -2.518, 3.561], [-2.52, -1.245, 4.45], [-5.037, -1.243, 4.452], [-5.035, -3.792, 4.45], [-2.516, -3.791, 4.452], [-3.777, -1.248, 5.338], [-6.292, -3.795, 5.343], [-1.262, -1.25, 5.342], [-3.777, -3.8, 5.339], [-3.775, -2.524, 6.169], [-6.294, -2.523, 6.18], [-3.777, -0.006, 6.292], [-1.26, -0.006, 6.296], [-5.03, -2.524, 7.021], [-2.521, -2.524, 7.021], [-5.037, -5.042, 7.226], [-2.516, -5.04, 7.227], [-5.033, -1.35, 8.036], [-2.523, -1.355, 8.029], [-5.03, -3.692, 8.031], [-2.518, -3.696, 8.034], [-3.775, -1.717, 8.834], [-3.771, -3.32, 8.825], [-6.289, -3.285, 8.794], [-1.267, -1.755, 8.792], [-4.22, -1.096, 10.742], [-3.269, -3.836, 10.75], [-5.795, -3.698, 10.852], [-1.683, -1.198, 10.823], [-4.017, -2.579, 12.973], [-7.733, -5.074, 12.988], [-5.225, -5.101, 13.011], [-6.536, -2.573, 13.043], [-4.978, -1.473, 15.19], [-3.704, -3.99, 15.187], [-2.462, -1.48, 15.21], [-6.223, -4.001, 15.215], [-3.457, -0.389, 17.397], [-2.198, -2.906, 17.397], [-0.939, -0.388, 17.396], [-4.716, -2.905, 17.396], [-4.455, -4.337, 19.599], [-5.73, -1.819, 19.603], [-6.972, -4.332, 19.584], [-3.211, -1.81, 19.58]]}}], "run_times": ["structure search with the learned potential PET-MAD, 4 runs (116 to 174 atoms): 437 to 1,141 s each on 16 vCPUs (AMD EPYC, Intel Xeon).", "r²SCAN relaxation in our DFT code, 2 runs (116 to 174 atoms): 253 to 596 s each on 16 vCPUs (AMD EPYC, Intel Xeon).", "r²SCAN single point in our DFT code (174 atoms): 709 s on 16 vCPUs (Intel Xeon).", "r²SCAN single point in our DFT code (116 atoms): 239 s on 16 vCPUs (Intel Xeon)."]}